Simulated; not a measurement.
{"formula": "BiSCl", "space_group": "Pnma", "property": "the gap's shift by zero-point motion and by warming, and its slope", "method": {"name": "the gap with temperature, starting from the crystal as relaxed in r²SCAN+rVV10", "program": "VASP 6.6.1; our DFT code; the learned potential PET-OMAD", "settings": {"functional": "r2SCAN"}, "run_in": "r²SCAN", "in_general": "Second-order perturbation theory (Allen, Heine and Cardona, non-adiabatic) shifts the ground state's band edges by PBEsol's or r²SCAN's harmonic phonons, corrected for long polar waves. Thermal expansion comes from a learned potential, which relaxes the crystal itself, and its effect from the ground state's method. Anharmonicity, spin–orbit coupling and excitons are omitted. PBE's zero-point shifts mostly lie within 25% of measured ones (Miglio and others, 2020), and slopes are usually too gentle. A run that names no functional takes r²SCAN where the tool allows that for the crystal, and otherwise PBEsol. In our tests on 15 crystals, r²SCAN's zero-point shifts were 40% over measured ones at the median. PBEsol's shifts are ABINIT's or Quantum ESPRESSO 7.5's, with our own pseudopotentials. r²SCAN's are VASP's, from displaced supercells. Our scripts join the sums and work out α, the expansion, supercells' force constants and, outside ABINIT, the longest waves."}, "caution": "Some of these results are doubtful; see the notes after them.", "values": {"zero-point_shift_of_the_gap_with_r²SCAN's_phonons_in_meV": null, "shift_of_the_gap_at_300_K_from_the_static_crystal's_with_r²SCAN's_phonons_in_meV": null, "change_of_the_gap_with_temperature_near_300_K_with_r²SCAN's_phonons_in_meV/K": null, "change_of_the_gap_with_temperature_near_300_K_at_a_fixed_lattice_with_r²SCAN's_phonons_in_meV/K": null, "zero-point_shift_of_the_gap_at_a_fixed_lattice_with_r²SCAN's_phonons_in_meV": null, "shift_of_the_gap_at_300_K_at_a_fixed_lattice_with_r²SCAN's_phonons_in_meV": null, "band_gap_at_300_K_with_r²SCAN's_phonons_in_eV": null, "Fröhlich_coupling_α_of_the_more_strongly_coupled_carrier_with_r²SCAN's_phonons": null}, "structure": {"cell": {"a": 7.815, "b": 3.99, "c": 9.898}, "sites": [["Bi", "4c", 0.1394, 0.25, 0.1342], ["S", "4c", 0.3225, 0.25, 0.451], ["Cl", "4c", 0.0175, 0.25, 0.6909]], "relaxed_in": "r²SCAN+rVV10", "starting_structure": "a measured one from the Crystallography Open Database"}, "notes_on_the_results": {"notes": ["The gap with temperature, by the non-adiabatic theory of Allen, Heine and Cardona in VASP, with r²SCAN's electrons and harmonic phonons in the ground state's own cell: not settled. In r²SCAN a phonon branch is imaginary or nearly so between the wave vectors that were calculated. Either the crystal is close to a distortion or the interpolation fails, and harmonic averages can't be trusted. What was calculated follows, but may be far off, and counts as no value. Between the ground state's band edges this calculation has a gap of 2.16 eV.", "At a fixed lattice, zero-point motion moves the valence edge (at a point near k = (0, 0.19, 0)) by +77 meV and the conduction edge (at Γ) by −72, and so the gap by −149. At 300 K these are +160, −125 and −285 meV.", "For comparison, the long-range field of polar phonons alone would bind a hole by 59 meV (α = 2.5, with ⟨√m⟩² = 0.77 electron masses), and an electron by 61 meV (α = 2.7, with ⟨√m⟩² = 0.86 electron masses). That is Fröhlich's αħω, with ε∞ = 6.7, ε₀ = 36.7 and a mean polar phonon of 23 meV. The Born charges and ε∞ are by perturbation theory in our DFT code, with r²SCAN.", "The phonons' mean energy is 19 meV. The atoms' root mean square displacements along one axis at 0 and 300 K are, in pm: S 5.2 and 12.2; Cl 6.4 and 14.8; Bi 3.9 and 13.3.", "The thermal expansion is left out, since in the learned potential PET-OMAD, which relaxes the structure in place of DFT, some modes change so steeply with strain that the approximation fails by 300 K, as it does near a soft mode or in a very anharmonic crystal. Taken at face value it gives a mean linear coefficient of 55.1 × 10⁻⁶/K.", "Without the expansion there are no totals. At a fixed lattice, the gap changes by −0.652 meV/K near 300 K. None of these shifts is settled.", "The phonons were calculated in one supercell, of 96 atoms and with one wave vector for its electrons, and interpolated to a mesh of 10×20×8, with a correction for longer polar waves. Halving that mesh moves the shifts at 0 and 300 K by 26 and 1 meV, and the slope by 0.12 meV/K, so they are rough. The sum's broadening, of 20 meV, makes the polar phonons' part of the slope a tenth or two too steep. Some phonons come out imaginary or next to zero from the interpolation, and the imaginary ones are left out. Spin–orbit coupling is left out, which with Bi can change an edge and its shift.", "A second run, in a wider supercell, could outlast the 20 hours that a run is given here."]}, "run_times": {"this_calculation": ["Our DFT code, r²SCAN single point (12 atoms, 60 k-points): 7 s on 4 vCPUs (Intel Xeon).", "Our DFT code, r²SCAN DFPT permittivity and Born charges with their ground state (12 atoms, 60 k-points, further k-points of its own for the field's response): 34 s on 16 vCPUs (AMD EPYC).", "The learned potential PET-OMAD, relaxation, and quasi-harmonic phonons in supercells (12-atom unit cell): 1.9 min on 4 vCPUs (AMD EPYC).", "Our DFT code, r²SCAN+rVV10 single point with band energies (12 atoms, 36 k-points, bands at 1 k-point): 4 s on 4 vCPUs (AMD EPYC)."]}}